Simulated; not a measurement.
{"formula": "La2PtAu", "space_group": "Pmc2_1", "property": "optical response and colour of a metal", "method": {"name": "r²SCAN", "program": "dft", "known_error": "In our tests on 21 metals, its reflectance near 633 nm missed the measured one by 4 percentage points in the median, but by 19 to 28 in copper, TiN and AuAl₂, and in an earlier test by 38 in VN."}, "notes": ["The spectrum is that of independent particles, without local fields or spin–orbit coupling. The free electrons' damping isn't calculated, but taken as 0.1 eV. The transitions between bands are smeared by 0.1 eV, and their lifetimes, which would smooth peaks and dips, are left out.", "A reflectance is a flat surface's at normal incidence, and the colour is that of its mirror reflection in daylight. They and ε are means over polarisations. The film is free-standing and has that mean ε, and the sunlight is AM1.5G. The sphere is far smaller than the wavelength, and a value for a range is a mean over photon energy.", "r²SCAN puts the filled d bands of Au too high, so any transitions from them begin too low, in a true metal by some tenths of an eV. r²SCAN misplaces the f levels of La, so the transitions from or to them are unreliable.", "The lowest plasmon is taken as the first energy at which ε₁ rises through zero with an ε₂ under 2, or under 5 if that zero is sharp. The strongest peak of energy loss can lie far higher. Over 8 eV ε₁ often grazes zero, so the plasmon can be many eV wide, and another zero could have counted. Its energy hasn't been tested against measurement."], "values": {"unscreened_plasma_energy_of_free_electrons_eV": 3.14, "least_unscreened_plasma_energy_over_polarisations_eV": 2.91, "polarisation_of_plasmon_and_onset": "along b", "lowest_plasmon_eV": 11.4, "interband_onset_eV": null, "reflectance_percent": {"450 nm": 40, "550 nm": 43, "633 nm": 51, "650 nm": 53}, "permittivity_at_633_nm": {"ε1": -3.0, "ε2": 11}, "interband_ε2": {"0.5 eV": 68, "0.75 eV": 43, "1 eV": 37, "1.25 eV": 28, "1.5 eV": 20, "2 eV": 11, "3 eV": 11, "5 eV": 7.5}, "plasmonic_quality_−ε1/ε2_at_633_nm": 0.27, "colour_CIELAB": {"L*": 72, "a*": 5, "b*": 4, "C*": 6}, "sunlight_absorbed_by_an_opaque_piece_percent": 44, "daylight_through_a_10_nm_film_percent": 39, "width_of_hyperbolic_range_eV": 0.0, "absorption_of_a_small_sphere_in_water_um2_per_um3": {"400 to 700 nm": 21, "700 to 1350 nm": 6.3}, "mean_interband_ε2_from_800_to_2500_nm": 37}, "structure": {"cell": {"a": 4.758, "b": 5.87, "c": 7.56}, "sites": [["La", "2a", 0, 0.115, 0], ["La", "2b", 0.5, 0.402, 0.3748], ["Pt", "2a", 0, 0.4056, 0.6417], ["Au", "2b", 0.5, 0.0936, 0.7259]], "relaxed_in": "r²SCAN", "starting_structure": "a guess, made by putting other elements into another crystal's structure, and relaxing or resizing it with learned potentials"}, "ground_state": {"method": "r²SCAN", "program": "dft", "energy_above_hull_meV_per_atom": 11, "magnetic_order": "none"}, "notes_on_the_results": {"notes": ["The free electrons' plasma energy is 3.14 eV (2.9 along a, 3.3 along b and 3.2 along c). The plasmon is given for light polarised along b, where the crystal conducts best. That polarisation's ε₁ first rises through zero at 2.29 eV, but with an ε₂ of 12 that is too damped to count as a plasmon. The lowest zero that is sharp, or has little loss, is the plasmon at 11.40 eV.", "For light polarised along b, the ε₂ of the transitions between bands is already over 1 at 0.3 eV, the lowest energy that is looked at, so no onset is given. A clear window, in which it stays under 1 just above the plasmon, is looked for only where the plasmon lies under 5 eV.", "At 633 nm, by axis, ε is −1.1 + 9.1i along a, −2.3 + 14i along b and −5.5 + 10i along c. Depending on the polarisation, it reflects 43% along a, 52% along b and 57% along c, a contrast of 13 points by the unrounded values.", "The absorption of a small sphere of it in water has no strong, clear peak between 0.5 and 5 eV, but rises to 58 μm² per μm³ by 5 eV. The sphere's plasmon needs ε₁ near −3.5 and a small ε₂.", "From 3.29 eV to 5.16 eV, ε₁ is negative for one polarisation and positive for another, and that is the widest of several such stretches. But to count as hyperbolic it has to be larger in size than ε₂ in both, and no such range is 0.05 eV wide. Within that stretch it comes nearest at 4.81 eV, where ε is −1.2 + 6.9i along a, −0.42 + 6.9i along b and 1.3 + 7.4i along c.", "The remaining notes are on the crystal's structure and ground state.", "The crystal lies 11 meV per atom above another structure of this formula, one from our own calculations in space group Pmma."]}, "run_times": {"this_property": ["r²SCAN single point with independent-particle optics (8 atoms, 280 k-points, 140-point k-mesh for the optics, 177 bands, k·p interpolation between the k-points): 4.6 min on 4 vCPUs (Intel Xeon)."]}}